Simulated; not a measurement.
{"formula": "RbBr", "space_group": "Fm-3m", "property": "large polarons", "method": {"name": "r²SCAN+rVV10, by Fröhlich's model and Feynman's solution of it, from the band masses, the Born charges and the vibrations at Γ, with the response to a field in r²SCAN", "program": "dft", "known_error": "In our tests on six simple semiconductors and halides, the electrons' coupling lay within 20% of the value that follows from measurements in five (listed by Devreese, arXiv:cond-mat/0004497) and was half of it in CuCl (whose measured phonon we took from memory), and holes, edges of d or f bands and compounds of Pb, Bi or Po weren't tested."}, "notes": ["Spin–orbit coupling is left out. Where an edge is made of the levels of Br, other than s levels, it can change that carrier's mass severalfold, and the other values change with the mass.", "Masses are in electron masses, at the polar phonons' energy from each band edge, and α is the Fröhlich coupling. The model leaves out short-range forces, which can trap a carrier whatever its α.", "The remaining notes are on the crystal's structure and ground state.", "The gap of a halide in r²SCAN+rVV10 is typically 25 to 35% too narrow, by our tests."], "caution": "Some of these results are doubtful; see the notes after them.", "values": {"electron_frohlich_coupling": 3.34, "electron_polaron_binding_meV": 56, "electron_polaron_mass_m_e": 0.77, "hole_frohlich_coupling": 8.37, "hole_polaron_binding_meV": null, "hole_polaron_mass_m_e": null, "mean_longitudinal_polar_phonon_meV": 16}, "structure": {"cell": {"a": 6.847}, "sites": [["Rb", "4a", 0, 0, 0], ["Br", "4b", 0.5, 0.5, 0.5]], "relaxed_in": "r²SCAN+rVV10", "starting_structure": "a measured one from the Crystallography Open Database"}, "ground_state": {"method": "r²SCAN+rVV10", "program": "dft", "energy_above_hull_meV_per_atom": 0, "magnetic_order": "none"}, "notes_on_the_results": {"notes": ["ε∞ is 2.45 and ε₀ is 4.53, and 1/ε∞ − 1/ε₀, as a mean over directions, is 0.188. The longitudinal polar modes that screen most lie at about 16 meV.", "Electrons, at Γ: the conductivity mass is 0.37, and α uses ⟨√m⟩² = 0.37. Summed over the polar modes, α is 3.34, and with a mean phonon of 16 meV the length √(ħ/2mω) is 25.1 Å. The polaron is bound by 56.5 meV, and its mass is 0.77.", "Holes, at Γ: the conductivity mass is 2.7, and α uses ⟨√m⟩² = 2.4, over 3 bands. Summed over the polar modes, α is 8.37, and with a mean phonon of 16 meV the length √(ħ/2mω) is 10.0 Å. The polaron is bound by 167 meV, and its mass is 130. The bands' mixing, which is left out, would make the polaron heavier. By direction and band, the masses run from about 0.59 to 5.5 or more, so one mass stands for them only roughly. The polaron's binding and mass count as no value, since so strongly coupled a carrier may well trap itself and hop, which a large polaron's model doesn't describe."]}, "run_times": {"this_property": ["r²SCAN+rVV10 finite-difference Γ-point phonons with their ground state (2 atoms, 5×5×5 k-mesh): 7 s on 4 vCPUs (AMD EPYC).", "r²SCAN DFPT permittivity and Born charges with their ground state (2 atoms, 5×5×5 k-mesh, further k-points of its own for the field's response): 8 s on 4 vCPUs (AMD EPYC).", "r²SCAN+rVV10 single point with band energies (2 atoms, 5×5×5 k-mesh, bands at 49 k-points): 5 s on 4 vCPUs (AMD EPYC).", "Together these used 80 vCPU-seconds."]}}